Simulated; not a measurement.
{"step": "NH2* → NH* + H*", "face": "Ir(211)", "about": "Part of a network of reactions for the thermal atomic layer deposition of Ir on itself. The slab was cut from the crystal at rev-vdW-DF2's lattice (a = 3.859 Å), and is 8.5 Å thick, with its lowest 50% of atoms held. It has (111) terraces three atoms wide, between (100) steps. In rev-vdW-DF2's tests of this slab with Cl, CO and an adatom, a finer k-mesh than the energies' moved an energy of adsorption by up to 0.008 eV (0.4%), a wider cell (where the site was the same) by 0.009 eV (0.5%), and more held layers by 0.02 eV (1.2%), where the percentages are of those energies' mean size.", "method": "Plane-wave PAW DFT in our DFT code. rev-vdW-DF2 made the structures and vibrations, from starts that learned potentials proposed, and r²SCAN+rVV10, optB88-vdW and RPBE are single points on those structures. optB88-vdW is close kin to rev-vdW-DF2, so their agreement shows little, and RPBE has no dispersion, so it binds large fragments too weakly. A star marks what is adsorbed. Each fragment is alone in its cell on a clean face, where a film that grows is crowded and rough. Energies are electronic, with no zero-point energy unless they say so. The slab is Ir72, with its lowest 36 atoms held, in a cell of 1.09 nm² by 25 Å, with a dipole correction. Its k-mesh is 2×2 shifted for structures and 3×3 shifted for energies, which are extrapolated from a Gaussian smearing of 0.2 eV. Each energy had a search for lower electronic states. rev-vdW-DF2's also tested for a magnet, and the other methods have spin only where it found one. Wavenumbers are with the slab held still, so by the reduced mass the stretch of a bond to one of its atoms is too low, by up to about half where that atom is much the lighter. Reactants and products are each at their lowest found, and apart, from runs that aren't among those timed here. Atoms count as bonded within 1.22 times the sum of their covalent radii plus 0.1 Å, and hollows of different stacking aren't told apart.", "search": "The learned potential PET-MAD began 18 scans and 40 guesses with the bonds half made, and refined the lowest, which it also tried at 24 other places. Another learned potential climbed from 32 copies of the lowest tops. DFT tried 3 of the lowest paths, and a lower one may exist. Moves between sites and conformers are taken to be faster than the step. One calculator jumped between all these structures, which is the likely cause of any warning on its trajectory's energy.", "known_errors": ["Against 15 barriers of small molecules on Ru, Rh, Ir and NiAl, derived from measurements (three are those of functionals that match molecular beams, one of them RPBE), the mean absolute error was 0.41 eV (46% of the mean size) in rev-vdW-DF2, 0.50 (55%) in r²SCAN+rVV10, 0.35 (39%) in optB88-vdW and 0.16 (18%) in RPBE. On average rev-vdW-DF2 put the 7 from the gas 0.56 eV (77%) too low, the 5 splittings on the surface 0.29 eV (31%) too low and the 3 recombinations 0.28 eV (22%) too high. In rev-vdW-DF2, 29 differences between them of over 0.2 eV (0.87 on average) were 58% off, and 86% had the right sign. So rev-vdW-DF2 missed our pass mark (0.2 eV and 25%, with differences under 50% off and 85% right in sign). RPBE met it. Trends between faces are barely tested. No measured case had a halogen, a precursor or a large ligand, or was on Mo or a silicide.", "A random 162 steps were searched again on PET-MAD alone, about three times as hard and from another seed. In rev-vdW-DF2 its top was over 0.1 eV lower (about 14% of a typical barrier) in 24, and that much higher in 11. Only 10 of the lower ones were converged saddles that lead to the products, and those were at most 0.5 eV lower.", "As a test of the program alone, VASP made r²SCAN+rVV10 single points on the same structures for 1099 steps of smaller fragments without spin. Its barriers differed from our DFT code's by a mean 0.004 eV (0.6% of their mean size), and by at most 0.03."], "outcome": "The top is a saddle that was converged on DFT's forces, with a negative curvature along its mode. DFT relaxations from its two sides gave the structures before and after it. Those could stop at 0.05 eV/Å, so either may be a shelf and no true minimum.", "top_above_the_reactants_eV": {"rev-vdW-DF2": 1.38, "r²SCAN+rVV10": 1.41, "optB88-vdW": 1.44, "RPBE": 1.51, "range": "0.13 eV, 9% of their mean size (0.06 eV without RPBE)"}, "reaction_energy_eV": {"rev-vdW-DF2": 0.11, "r²SCAN+rVV10": 0.07, "optB88-vdW": 0.14, "RPBE": 0.14, "range": "0.07 eV, 61% of their mean size (0.07 eV without RPBE)", "signs": "agree"}, "rates": {"about": "By transition-state theory, at kT/h over the highest in free energy of the top and the two sides, with no tunnelling, diffusion or count of equivalent paths. Where two fragments meet, a constant is per site, and is to be multiplied by both coverages. The adsorbate's atoms vibrate harmonically on a rigid slab, with imaginary modes and those under 50 cm⁻¹ raised to that, which understates the entropy of what is loosely bound.", "°C": [200, 300, 400], "forward": {"rev-vdW-DF2_zero_point_change_to_the_top_eV": -0.24, "rev-vdW-DF2_prefactor_over_the_top_at_300_°C_per_s": "6.1e+12", "log10_rate_constant_per_s": {"rev-vdW-DF2": [0.6, 2.8, 4.4], "r²SCAN+rVV10": [0.3, 2.5, 4.1], "optB88-vdW": [-0.1, 2.2, 3.9], "RPBE": [-0.8, 1.6, 3.4], "range": [1.4, 1.2, 1.0], "range_without_RPBE": [0.7, 0.6, 0.5]}}, "backward": {"rev-vdW-DF2_zero_point_change_to_the_top_eV": -0.06, "rev-vdW-DF2_prefactor_over_the_top_at_300_°C_per_s": "5.5e+12", "log10_rate_constant_per_s": {"rev-vdW-DF2": [-0.2, 2.1, 3.7], "r²SCAN+rVV10": [-1.0, 1.5, 3.2], "optB88-vdW": [-0.5, 1.8, 3.5], "RPBE": [-1.3, 1.2, 3.0], "range": [1.1, 0.9, 0.7], "range_without_RPBE": [0.8, 0.6, 0.5]}}}, "in_rev-vdW-DF2": {"apart": {"NH2*": "N to 2 Ir", "H*": "H to 2 Ir", "NH*": "N to 2 Ir"}, "along_the_path": {"before": {"eV_against_the_top_on_the_structures_mesh": -1.38, "parting_N1–H2_Å": 1.02, "bonded": "N to 2 Ir"}, "top": {"eV_against_the_top_on_the_structures_mesh": 0.0, "parting_N1–H2_Å": 1.48, "bonded": "N to 2 Ir; H to 1 Ir"}, "after": {"eV_against_the_top_on_the_structures_mesh": -0.8, "parting_N1–H2_Å": 2.64, "bonded": "N to 2 Ir; H to 2 Ir"}}, "at_the_top": {"bonds_to_the_slab_Å": {"N1–Ir(s)": [1.97, 1.99], "H2–Ir(s)": [1.82]}, "own_bonds_Å": {"N1–H3": 1.03}, "bader_charge_e": -0.39, "bader_charges_e": {"N1": -0.96, "H2": 0.17, "H3": 0.41}, "work_function_eV": {"clean": 5.53, "with_it": 5.18}, "d_band_centre_of_the_bonded_atoms_when_clean_eV": -2.01, "largest_move_of_a_slab_atom_Å": 0.13, "wavenumbers_cm-1": "1330i 239 429 470 558 627 810 1073 3360", "structure_Å": "N1 0.00 0.00 1.14; H2 1.09 0.55 0.30; H3 0.20 0.22 2.12; Ir(s) 0.55 -1.60 0.08; Ir(s) -1.64 0.29 0.09; Ir(s) 1.95 0.30 -1.28"}}, "run_times": ["a search for a fragment's poses with the learned potential PET-MAD (75 atoms): 74 s on 16 vCPUs (AMD EPYC).", "a search for a step's saddles with the learned potential PET-MAD (75 atoms): 617 s on 16 vCPUs (Intel Xeon).", "rev-vdW-DF2 search for a saddle and its ends in our DFT code, with the learned potential PET-MAD choosing the steps (75 atoms): 1,607 s on 16 vCPUs (Intel Xeon).", "rev-vdW-DF2 relaxation of a slab in our DFT code (72 atoms): 37 s on 16 vCPUs (AMD EPYC).", "rev-vdW-DF2 single point on a slab in our DFT code, with a search for lower electronic states, 3 runs (72 to 75 atoms): 23 to 342 s each on 16 vCPUs (AMD EPYC).", "r²SCAN+rVV10 single point on a slab in our DFT code, with a search for lower electronic states, 2 runs (72 to 75 atoms): 120 to 307 s each on 16 vCPUs (AMD EPYC).", "optB88-vdW single point on a slab in our DFT code, with a search for lower electronic states, 2 runs (72 to 75 atoms): 48 to 183 s each on 16 vCPUs (AMD EPYC, Intel Xeon).", "RPBE single point on a slab in our DFT code, with a search for lower electronic states, 2 runs (72 to 75 atoms): 37 to 40 s each on 16 vCPUs (AMD EPYC).", "searches for saddles and their ends with a learned potential, and not DFT (75 atoms): 26 s on one shared H100.", "rev-vdW-DF2 force constants of an adsorbate by finite differences in our DFT code (75 atoms): 255 s on 16 vCPUs (AMD EPYC)."]}